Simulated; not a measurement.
{"formula": "Ba2Mn(PO4)2", "space_group": "P2_1/c", "property": "Bader charges", "method": {"name": "r²SCAN+U (U = 1.7 eV on Mn), with Bader's analysis of the density", "program": "our DFT code", "known_error": "In our tests on over 100 crystals, our DFT code's and VASP's mean charges of an element differed by 0.01 e in the median, and by about 0.3 e at most, in perchlorates, where our DFT code's match a calculation with all the electrons."}, "notes": ["A Bader charge is not an oxidation state: in a salt it's usually smaller, and in an alloy it also counts how the atoms share the space.", "Our own script averages the atoms' charges, and gives any maximum of the density on a bond between two like atoms of a non-metal or metalloid to those atoms.", "The remaining notes are on the crystal's structure and ground state.", "In our tests on oxides of divalent Mn or Ni, the gap in r²SCAN with a U was mostly too narrow, by up to 1.8 eV.", "r²SCAN+U can choose the wrong magnetic order, or give one to a crystal that really has none."], "structure": {"cell": {"a": 5.32, "b": 9.019, "c": 17.102, "beta": 107.84}, "sites": [["Ba", "4e", 0.0336, 0.1571, 0.2705], ["Ba", "4e", 0.1841, 0.7027, 0.9793], ["Mn", "4e", 0.4036, 0.017, 0.1364], ["P", "4e", 0.1828, 0.0951, 0.9219], ["P", "4e", 0.426, 0.1051, 0.6627], ["O", "4e", 0.1011, 0.6505, 0.6228], ["O", "4e", 0.216, 0.5604, 0.3878], ["O", "4e", 0.2281, 0.0964, 0.0142], ["O", "4e", 0.2611, 0.0339, 0.5811], ["O", "4e", 0.2797, 0.6145, 0.833], ["O", "4e", 0.313, 0.2384, 0.1692], ["O", "4e", 0.3819, 0.197, 0.8987], ["O", "4e", 0.4009, 0.0102, 0.7356]], "relaxed_in": "r²SCAN+U (U = 1.7 eV on Mn)", "starting_structure": "a measured one from the Crystallography Open Database"}, "values": {"mean_charges_e": {"Ba": 1.68, "Mn": 1.59, "P": 3.86, "O": -1.58}, "mean_basin_volumes_Å3": {"Ba": 25.1, "Mn": 10.3, "P": 2.8, "O": 16.1}}, "ground_state": {"method": "r²SCAN+U", "program": "our DFT code", "energy_above_hull_meV_per_atom": 0, "magnetic_order": "antiferromagnetic"}, "run_times": {"this_property": ["Our DFT code, r²SCAN+U single point with Bader charges (104 atoms, 24 k-points, spin-polarised): 5.7 min on 16 vCPUs (AMD EPYC)."]}}